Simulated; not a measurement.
{"formula": "CsNiH3", "space_group": "P6_3/mmc", "property": "magnetic ground state among collinear orders", "method": {"name": "r²SCAN", "program": "dft", "known_error": "On insulators without a U in our tests, it told rightly whether a magnet has a net moment or is an antiferromagnet in 124 of 135, missed measured ordered moments by 0.4 μB on average, and gave an order to 9 of 22 that really have none. Its competing phases and elements may have used any of our builds. Put on one zero, their energies agreed within 0.13 meV per atom in nine of ten, but about one magnetic run in fifty ended in another state."}, "notes": ["The moments are spins alone, and a site's is that within a sphere whose radius is about 0.4 of its atom's shortest bond."], "caution": "Some of these results are doubtful; see the notes after them.", "structure": {"cell": {"a": 6.197, "c": 4.658}, "sites": [["Cs", "2c", "1/3", "2/3", 0.25], ["Ni", "2a", 0, 0, 0], ["H", "6h", 0.8869, 0.7738, 0.25]], "relaxed_in": "r²SCAN", "starting_structure": "a calculated one, made by putting other elements into a structure from the Materials Project or the Crystallography Open Database and relaxing it with the learned potential PET-OMat"}, "values": {"magnetic_order": "antiferromagnetic", "kind_of_order_is_decided_in_this_method": true, "net_moment_μB_per_formula_unit": 0.0, "site_moments_μB": {"Ni": [0.82, -0.82]}, "list_of_orders": [{"order": "the ground state's order (spins opposed in all of the Ni–Ni pairs at 2.33 Å and none at 6.21 Å)", "energy_meV_per_magnetic_atom": -95}, {"order": "spins opposed in all of the Ni–Ni pairs at 2.33 Å and 2/3 at 6.21 Å", "energy_meV_per_magnetic_atom": -92}, {"order": "no moments", "energy_meV_per_magnetic_atom": 0}]}, "ground_state": {"method": "r²SCAN", "program": "dft", "energy_above_hull_meV_per_atom": 0}, "notes_on_the_results": {"notes": ["By their coarse meshes of k-points, the list's energies can be several meV off.", "Spins are opposed in all of the Ni–Ni pairs at 2.33 Å. The spins form alternating (001) layers, 2.3 Å apart.", "This is the lowest state found from nine collinear starts. The list's distances and energies, per Ni, are from rougher runs with fewer k-points, on the structure relaxed from parallel spins. With the two compared states relaxed and with the full k-points, this state lies 101 meV per Ni below the state without moments. In the list, the state at 0 is a metal.", "Without a U, the gap in r²SCAN of a compound with moments on an open d shell can be several times too narrow."]}}